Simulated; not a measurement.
{"formula": "Sr4Ag2N", "space_group": "I4/mmm", "property": "relaxed structure and formation energy", "method": {"name": "r²SCAN", "program": "dft", "known_error": "On alloys and other crystals with few anions or none in our tests, it missed measured formation enthalpies by 0.05 eV per atom and volumes by 1.5% on average. Its competing phases and elements may have used any of our builds. Put on one zero, their energies agreed within 0.13 meV per atom in nine of ten, but about one magnetic run in fifty ended in another state."}, "notes": ["A learned potential took the relaxation's first steps, and DFT finished it. No distortion of lower symmetry was looked for, except any that an order of spins or orbitals brings, so the crystal may be unstable against one.", "The hull is built from a list of measured and predicted phases of these elements, in the same method. Most of those were relaxed by a learned potential and then loosely by DFT, which in a few left the potential's cell as it was.", "In our tests the cohesive energies of 22 transition metals missed by 0.4 eV per atom on average, and a compound carries its elements' errors in proportion.", "The states at the Fermi level are averaged over about 0.1 eV.", "A label such as Sr1 counts that element's sites, in the structure's order.", "The formation energy is relative to fcc Sr (ferromagnetic in r²SCAN, unlike the real metal; the moments lower that metal by about 8 meV per Sr atom), fcc Ag and N₂ molecules.", "Our list of phases has no other structure of this formula, so none was compared."], "structure": {"cell": {"a": 5.163, "c": 16.152}, "sites": [["Sr", "4c", 0, 0.5, 0], ["Sr", "4e", 0, 0, 0.1633], ["Ag", "4e", 0, 0, 0.3635], ["N", "2a", 0, 0, 0]], "relaxed_in": "r²SCAN", "before_relaxation": {"source": "a calculated one from the Alexandria database", "space_group": "I4/mmm", "cell": {"a": 5.197, "c": 16.353}, "sites": [["Sr", "4c", 0, 0.5, 0], ["Sr", "4e", 0, 0, 0.1626], ["Ag", "4e", 0, 0, 0.3638], ["N", "2a", 0, 0, 0]]}}, "values": {"formation_energy_eV_per_atom": -0.378, "energy_above_hull_meV_per_atom": 80, "cohesive_energy_eV_per_atom": 2.91, "band_gap_eV": 0.0, "states_at_fermi_level_per_eV_per_atom": 0.44, "unenhanced_sommerfeld_coefficient_mJ_per_K2_per_mol_of_atoms": 1.05, "density_g_per_cm3": 4.48, "volume_Å3_per_atom": 30.75, "magnetic_order": "none", "dimensions_of_bonding": 3, "is_polar": false, "nearest_neighbours_Å": {"Sr–N": 2.58, "Sr–Ag": 3.23}, "neighbours": {"Sr1": "2 N at 2.58 Å (180° apart) and 4 Ag at 3.39 Å", "Sr2": "1 N at 2.64 Å, 5 Ag (1 at 3.23 and 4 at 3.68 Å) and 4 Sr at 3.69 Å", "Ag": "9 Sr (1 at 3.23, 4 at 3.39 and 4 at 3.68 Å)", "N": "6 Sr (4 at 2.58 and 2 at 2.64 Å) [NSr₆ octahedron]"}, "shortest_distances_of_other_pairs_Å": {"Sr–Sr": 3.65}, "lowest_mixture_of_other_formulas": [{"formula": "SrAg", "space_group": "Pnma", "share_of_atoms": 0.571, "formation_energy_eV_per_atom": -0.289, "structure_is_from": "the Materials Project"}, {"formula": "Sr2N", "space_group": "R-3m", "share_of_atoms": 0.429, "formation_energy_eV_per_atom": -0.683, "structure_is_from": "the Materials Project"}], "energy_above_that_mixture_meV_per_atom": 80}, "notes_on_the_results": {"notes": ["No moments survive from a start with parallel spins."]}, "run_times": {"relaxation_and_ground_state": ["The learned potential PET-MAD, first guess at the structure, which DFT may not use (7 atoms): 12 s on 4 vCPUs (AMD EPYC).", "r²SCAN single point, 4 runs (7 atoms): from 9 s (147 k-points, light settings) to 15 s (392 k-points) on 4 vCPUs (AMD EPYC), summing to 46 s.", "r²SCAN relaxation (7 atoms, 200 k-points, 4 steps): 15 s on 4 vCPUs (AMD EPYC).", "r²SCAN single point with band energies (7 atoms, 243 k-points, bands at 111 k-points): 18 s on 4 vCPUs (AMD EPYC).", "Together these used 6.1 vCPU-minutes."]}}